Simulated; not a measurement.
{"formula": "NbGe2", "space_group": "P6_422", "property": "Raman spectrum", "method": {"name": "harmonic modes at Γ, from force constants by perturbation theory in r²SCAN", "program": "The DFT code, with our own scripts for the modes and their symmetries", "known_error": "In our tests on 8 metals, half of 23 measured Raman lines were met within 2.1%, but three were 13 to 15% off."}, "notes": ["Only a few kinds of bond are examined in naming a mode's motion, so it may also stretch others.", "The lines' areas aren't calculated.", "The k-points can move a metal's low modes far: in our tests a denser mesh raised one by half in one metal, and made a large imaginary one real in another."], "caution": "Some of these results are doubtful; see the notes after them.", "values": {"lines_allowed_by_symmetry": 9, "strongest_line_cm-1": null, "strongest_line_percent_of_area": null, "strongest_line_efficiency_1e-9_per_cm_per_sr": null, "total_efficiency_1e-9_per_cm_per_sr": null, "lines": [{"frequency_cm-1": 132, "symmetry": "E1", "kinetic_energy_and_motion": "Ge 85%"}, {"frequency_cm-1": 137, "symmetry": "E2", "kinetic_energy_and_motion": "Ge 77%, Nb 23%; stretches Ge–Ge and Nb–Ge"}, {"frequency_cm-1": 146, "symmetry": "E1", "kinetic_energy_and_motion": "Ge 75%, Nb 25%"}, {"frequency_cm-1": 193, "symmetry": "E2", "kinetic_energy_and_motion": "Ge 72%, Nb 28%; stretches Ge–Ge and Nb–Ge"}, {"frequency_cm-1": 199, "symmetry": "E1", "kinetic_energy_and_motion": "Nb 84%, Ge 16%; stretches Nb–Ge"}, {"frequency_cm-1": 205, "symmetry": "A1", "kinetic_energy_and_motion": "Ge 100%; stretches Ge–Ge"}, {"frequency_cm-1": 216, "symmetry": "E2", "kinetic_energy_and_motion": "Ge 83%, Nb 17%; stretches Ge–Ge"}, {"frequency_cm-1": 229, "symmetry": "E1", "kinetic_energy_and_motion": "Ge 63%, Nb 37%; stretches Nb–Ge"}, {"frequency_cm-1": 252, "symmetry": "E2", "kinetic_energy_and_motion": "Ge 68%, Nb 32%; stretches Nb–Ge"}], "optical_modes_by_where_symmetry_allows_them": {"Raman": "A1 + 4E2", "infrared": "2A2", "Raman and infrared": "4E1", "neither Raman nor infrared": "3B1 + 2B2"}}, "structure": {"cell": {"a": 4.979, "c": 6.776}, "sites": [["Nb", "3c", 0.5, 0, 0], ["Ge", "6i", 0.1633, 0.3266, 0]], "relaxed_in": "r²SCAN", "starting_structure": "a calculated one from the Alexandria database"}, "ground_state": {"method": "r²SCAN", "program": "dft", "energy_above_hull_meV_per_atom": 0, "magnetic_order": "none"}, "notes_on_the_results": {"notes": ["In r²SCAN the crystal has no gap, so any laser would be in resonance.", "A separate calculation of its harmonic spectrum, by frozen waves, found no imaginary mode at its own wavevectors."]}, "run_times": {"this_property": ["r²SCAN DFPT Γ-point phonons with their ground state (9 atoms, 800 k-points): 13 min on 16 vCPUs (Intel Xeon)."]}}